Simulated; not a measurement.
{"formula": "C2H8B2F6LiNO", "space_group": "Cmcm", "property": "phonon spectrum", "method": {"name": "harmonic phonons by finite displacements in r²SCAN+rVV10", "program": "The DFT code for the forces and phonopy 4.13 for the interpolation, with our own scripts for the force constants and sums", "known_error": "In our tests of r²SCAN on insulators without moments, the highest optical frequency at Γ, without any longitudinal shift, was typically 1.3% from the measured one (91 crystals) and the entropy at 298 K 1.2% (62), with nine in ten within about 6 and 4%, but one soft polar mode was 30% too low."}, "notes": ["The force constants are from frozen waves at 6 distinct wavevectors, on a superlattice that is at least 14 Å across.", "The LO–TO splitting is from Born charges and ε∞ found by perturbation theory with r²SCAN.", "The optical frequencies at Γ are without the shift of the longitudinal modes.", "The sums over the modes are given whether or not the crystal survives to each temperature, and leave out anharmonicity and thermal expansion.", "An instability between the calculated wavevectors could be missed, as could a weak one to a uniform strain.", "The Debye temperature is that of a Debye spectrum with the same mean frequency, and can lie far from the usual one, which rests on the sound waves.", "The dispersion's lines are in the reciprocal axes of the conventional cell, and run from Γ up to the wave that doubles the primitive cell. A point with * is interpolated, which is least sure for the lowest branches, and can make a real mode imaginary. At ζ = 0 the longitudinal modes have their shift for that direction. Only the lowest and the highest modes are listed, and … stands for the rest.", "Wavevectors q are in the reciprocal axes of the conventional cell. After ≡ comes the shortest equivalent one.", "The remaining notes are on the crystal's structure and ground state.", "The gap in r²SCAN+rVV10 is typically 20 to 30% too narrow, by our tests."], "caution": "Some of these results are doubtful; see the notes after them.", "values": {"has_imaginary_modes": null, "highest_frequency_cm-1": 3726, "optical_frequencies_at_gamma_cm-1": [54, 75, 76, 82, 84, 84, 93, 100, 103, 115, 120, 134, 136, 167, 184, 188, 189, 193, 216, 224, 225, 232, 237, 244, 248, 249, 251, 253, 254, 274, 274, 294, 306, 308, 308, 312, 320, 327, 329, 331, 345, 347, 357, 400, 406, 409, 423, 459, 462, 470, 480, 486, 492, 496, 518, 532, 535, 568, 568, 602, 609, 634, 648, 652, 664, 689, 691, 787, 789, 911, 913, 930, 933, 1012, 1021, 1022, 1022, 1060, 1062, 1077, 1077, 1080, 1119, 1121, 1126, 1132, 1141, 1160, 1167, 1240, 1255, 1255, 1258, 1430, 1432, 1464, 1466, 1471, 1476, 1479, 1484, 1498, 1501, 1506, 1509, 1660, 1661, 3056, 3058, 3058, 3061, 3139, 3140, 3141, 3141, 3177, 3178, 3178, 3178, 3661, 3662, 3709, 3712], "highest_longitudinal_frequency_at_gamma_cm-1": 3726, "frequencies_at_zone_boundary_cm-1": {"q = (1, 0, 0) ≡ (0, 1, 0)": [5, 61, 66, 66, 69, 77, 80, 85, 93, 96, 103, 108, 118, 119, 127, 157, 183, 187, 187, 188, 199, 206, 212, 220, 225, 239, 239, 242, 250, 251, 251, 254, 270, 274, 296, 299, 305, 309, 310, 312, 330, 332, 333, 347, 349, 356, 402, 407, 411, 455, 456, 461, 465, 469, 488, 494, 500, 515, 533, 535, 566, 570, 601, 609, 633, 644, 654, 667, 690, 692, 785, 790, 903, 928, 930, 934, 1011, 1018, 1026, 1043, 1053, 1065, 1066, 1082, 1095, 1096, 1129, 1131, 1149, 1157, 1169, 1178, 1244, 1250, 1255, 1266, 1431, 1432, 1464, 1466, 1473, 1475, 1478, 1484, 1501, 1502, 1505, 1513, 1660, 1666, 3056, 3058, 3058, 3061, 3139, 3139, 3141, 3141, 3178, 3178, 3178, 3178, 3664, 3670, 3708, 3713], "q = (1/2, 1/2, 0)": [23, 46, 58, 61, 71, 76, 79, 87, 91, 93, 95, 108, 110, 128, 129, 147, 176, 183, 187, 188, 193, 208, 222, 224, 230, 237, 244, 246, 247, 250, 253, 254, 272, 279, 296, 301, 302, 311, 315, 316, 329, 329, 333, 345, 348, 357, 403, 404, 411, 438, 457, 460, 467, 476, 490, 491, 498, 520, 534, 534, 567, 568, 603, 612, 634, 647, 653, 665, 690, 690, 788, 788, 915, 928, 931, 939, 1018, 1020, 1023, 1031, 1057, 1076, 1077, 1081, 1092, 1105, 1121, 1135, 1143, 1152, 1159, 1167, 1242, 1252, 1258, 1261, 1430, 1431, 1464, 1466, 1473, 1475, 1479, 1484, 1498, 1504, 1504, 1511, 1661, 1662, 3056, 3058, 3058, 3061, 3139, 3140, 3141, 3141, 3177, 3178, 3178, 3178, 3660, 3666, 3716, 3716], "q = (1/2, 1/2, 1/2)": [44, 44, 63, 63, 77, 77, 88, 88, 95, 95, 107, 107, 120, 120, 140, 140, 178, 178, 186, 186, 192, 192, 222, 222, 237, 237, 245, 245, 249, 249, 251, 251, 274, 274, 301, 301, 308, 308, 311, 311, 327, 327, 347, 347, 370, 370, 397, 397, 410, 410, 460, 460, 467, 467, 495, 495, 499, 499, 535, 535, 567, 567, 605, 605, 650, 650, 682, 682, 690, 690, 788, 788, 920, 920, 930, 930, 1018, 1018, 1023, 1023, 1062, 1062, 1076, 1076, 1102, 1102, 1133, 1133, 1140, 1140, 1175, 1175, 1248, 1248, 1255, 1255, 1432, 1432, 1463, 1463, 1479, 1479, 1481, 1481, 1498, 1498, 1505, 1505, 1660, 1660, 3056, 3056, 3060, 3060, 3139, 3139, 3141, 3141, 3178, 3178, 3178, 3178, 3662, 3662, 3714, 3714], "q = (1, 0, 1/2)": [51, 51, 66, 66, 78, 78, 83, 83, 103, 103, 106, 106, 125, 125, 141, 141, 185, 185, 188, 188, 190, 190, 215, 215, 238, 238, 244, 244, 247, 247, 249, 249, 272, 272, 298, 298, 304, 304, 311, 311, 327, 327, 348, 348, 368, 368, 396, 396, 412, 412, 460, 460, 462, 462, 495, 495, 500, 500, 535, 535, 568, 568, 604, 604, 650, 650, 681, 681, 691, 691, 788, 788, 915, 915, 931, 931, 1018, 1018, 1028, 1028, 1062, 1062, 1073, 1073, 1088, 1088, 1140, 1140, 1140, 1140, 1187, 1187, 1247, 1247, 1257, 1257, 1433, 1433, 1463, 1463, 1478, 1478, 1482, 1482, 1497, 1497, 1506, 1506, 1661, 1661, 3056, 3056, 3060, 3060, 3139, 3139, 3141, 3141, 3178, 3178, 3178, 3178, 3665, 3665, 3710, 3710], "q = (0, 0, 1/2)": [51, 51, 53, 53, 71, 71, 86, 86, 96, 96, 96, 96, 113, 113, 140, 140, 174, 174, 185, 185, 198, 198, 225, 225, 238, 238, 247, 247, 248, 248, 251, 251, 274, 274, 305, 305, 310, 310, 311, 311, 327, 327, 345, 345, 371, 371, 403, 403, 409, 409, 467, 467, 467, 467, 494, 494, 498, 498, 535, 535, 568, 568, 605, 605, 649, 649, 690, 690, 691, 691, 788, 788, 914, 914, 930, 930, 1016, 1016, 1022, 1022, 1050, 1050, 1087, 1087, 1116, 1116, 1122, 1122, 1137, 1137, 1178, 1178, 1247, 1247, 1255, 1255, 1432, 1432, 1464, 1464, 1477, 1477, 1482, 1482, 1498, 1498, 1505, 1505, 1660, 1660, 3056, 3056, 3060, 3060, 3139, 3139, 3141, 3141, 3178, 3178, 3178, 3178, 3661, 3661, 3710, 3710]}, "dispersion_cm-1": {"(ζ, 0, 0)": {"ζ = 0": [0, 0, 0, 54, 75, 76, 82, 84, 84, 93, 100, 103, 115, 120, 134, 136, 167, 184, "…", 3179, 3661, 3662, 3712, 3726], "ζ = 1/2*": [46, 46, 58, 62, 70, 78, 79, 80, 86, 93, 99, 108, 109, 125, 131, "…", 3178, 3659, 3666, 3714, 3720], "ζ = 1": [5, 61, 66, 66, 69, 77, 80, 85, 93, 96, 103, 108, 118, 119, 127, "…", 3178, 3664, 3670, 3708, 3713]}, "(0, ζ, 0)": {"ζ = 0": [0, 0, 0, 54, 75, 76, 82, 84, 84, 93, 100, 103, 115, 120, 134, 136, 167, 184, "…", 3179, 3662, 3668, 3709, 3712], "ζ = 1/2*": [17, 38, 52, 69, 73, 78, 81, 84, 85, 91, 96, 103, 118, 122, 124, "…", 3178, 3663, 3669, 3709, 3712], "ζ = 1": [5, 61, 66, 66, 69, 77, 80, 85, 93, 96, 103, 108, 118, 119, 127, "…", 3178, 3664, 3670, 3708, 3713]}, "(0, 0, ζ)": {"ζ = 0": [0, 0, 0, 54, 75, 76, 84, 84, 84, 93, 100, 103, 115, 120, 134, 144, 167, 184, "…", 3179, 3661, 3662, 3709, 3712], "ζ = 1/4*": [28, 29, 47, 59, 67, 78, 82, 86, 88, 92, 101, 106, 108, 118, 136, "…", 3179, 3661, 3662, 3709, 3711], "ζ = 1/2": [51, 51, 53, 53, 71, 71, 86, 86, 96, 96, 96, 96, 113, 113, 140, 140, 174, 174, 185, 185, 198, 198, 225, 225, 238, 238, 247, 247, 248, 248, "…", 3141, 3141, 3178, 3178, 3178, 3178, 3661, 3661, 3710, 3710]}}, "density_of_states": {"bin_width_cm-1": 200, "percent_of_modes": [17, 20, 12, 8, 3, 13, 3, 10, 2, 0, 0, 0, 0, 0, 0, 10, 0, 0, 3]}, "mean_frequency_cm-1": 979, "mean_frequency_by_element_cm-1": {"Li": 364, "B": 902, "C": 762, "O": 410, "N": 834, "H": 1683, "F": 360}, "debye_temperature_of_the_mean_frequency_K": 1878, "widest_gap_cm-1": 1390, "branch_groups": [{"branches": 16, "range_cm-1": [0, 157], "kinetic_energy_percent": {"F": 66, "C": 14}}, {"branches": 16, "range_cm-1": [167, 254], "kinetic_energy_percent": {"F": 33, "H": 29, "O": 26}}, {"branches": 2, "range_cm-1": [270, 279], "kinetic_energy_percent": {"F": 75}}, {"branches": 24, "range_cm-1": [294, 524], "kinetic_energy_percent": {"F": 43, "Li": 21, "H": 15, "C": 13}}, {"branches": 2, "range_cm-1": [532, 536], "kinetic_energy_percent": {"F": 64, "C": 18}}, {"branches": 2, "range_cm-1": [566, 570], "kinetic_energy_percent": {"F": 47, "C": 25, "N": 12, "H": 11}}, {"branches": 2, "range_cm-1": [601, 617], "kinetic_energy_percent": {"F": 55, "N": 18, "B": 16}}, {"branches": 6, "range_cm-1": [633, 720], "kinetic_energy_percent": {"H": 60, "F": 26}}, {"branches": 2, "range_cm-1": [785, 790], "kinetic_energy_percent": {"F": 43, "N": 37, "H": 18}}, {"branches": 4, "range_cm-1": [903, 970], "kinetic_energy_percent": {"B": 35, "N": 19, "C": 19, "H": 14, "F": 13}}, {"branches": 4, "range_cm-1": [1011, 1043], "kinetic_energy_percent": {"B": 38, "H": 19, "C": 17, "N": 14, "F": 12}}, {"branches": 12, "range_cm-1": [1050, 1187], "kinetic_energy_percent": {"B": 51, "H": 22, "F": 12}}, {"branches": 4, "range_cm-1": [1240, 1266], "kinetic_energy_percent": {"H": 50, "N": 26, "C": 20}}, {"branches": 2, "range_cm-1": [1430, 1433], "kinetic_energy_percent": {"H": 88, "C": 11}}, {"branches": 6, "range_cm-1": [1463, 1484], "kinetic_energy_percent": {"H": 93}}, {"branches": 4, "range_cm-1": [1497, 1513], "kinetic_energy_percent": {"H": 96}}, {"branches": 2, "range_cm-1": [1660, 1666], "kinetic_energy_percent": {"H": 93}}, {"branches": 4, "range_cm-1": [3056, 3061], "kinetic_energy_percent": {"H": 97}}, {"branches": 4, "range_cm-1": [3139, 3141], "kinetic_energy_percent": {"H": 90}}, {"branches": 4, "range_cm-1": [3177, 3179], "kinetic_energy_percent": {"H": 91}}, {"branches": 2, "range_cm-1": [3659, 3670], "kinetic_energy_percent": {"H": 96}}, {"branches": 2, "range_cm-1": [3708, 3726], "kinetic_energy_percent": {"H": 93}}], "zero_point_energy_meV_per_atom": 182.1, "vibrational_free_energy_meV_per_atom": {"50 K": 182, "100 K": 181, "200 K": 174, "298 K": 163, "600 K": 107, "1000 K": -10}, "vibrational_entropy_J_per_K_mol_atoms": {"50 K": 1.2, "100 K": 3.6, "200 K": 8.5, "298 K": 12.7, "600 K": 23.0, "1000 K": 32.6}, "isochoric_heat_capacity_J_per_K_mol_atoms": {"50 K": 2.2, "100 K": 5.0, "200 K": 9.2, "298 K": 12.0, "600 K": 17.2, "1000 K": 20.3}, "isochoric_specific_heat_at_298_K_J_per_g_K": 1.23, "mean_on_site_force_constant_N_per_m": {"Li": 60, "B": 587, "C": 855, "O": 600, "N": 694, "H": 248, "F": 227}, "rms_displacement_along_one_axis_at_298_K_Å": null, "rms_displacement_along_one_axis_at_0_K_Å": null, "rms_displacement_by_axis_at_298_K_Å": null}, "structure": {"cell": {"a": 8.963, "b": 11.374, "c": 7.402}, "sites": [["Li", "4a", 0, 0, 0], ["B", "8g", 0.1478, 0.1831, 0.25], ["C", "8f", 0, 0.3382, 0.087], ["O", "4c", 0, 0.9167, 0.25], ["N", "4c", 0, 0.2607, 0.25], ["H", "8f", 0, 0.2845, 0.5342], ["H", "8g", 0.0859, 0.8648, 0.25], ["H", "16h", 0.0998, 0.3928, 0.0886], ["F", "8g", 0.2286, 0.7571, 0.25], ["F", "16h", 0.1508, 0.1126, 0.0953]], "relaxed_in": "r²SCAN+rVV10", "starting_structure": "a measured one from the Crystallography Open Database"}, "ground_state": {"method": "r²SCAN+rVV10", "program": "dft", "energy_above_hull_meV_per_atom": 86, "magnetic_order": "none"}, "notes_on_the_results": {"notes": ["The mode of 5 cm⁻¹ at the zone-boundary point q = (1, 0, 0) ≡ (0, 1, 0) is within the calculation's noise of zero, and so might be imaginary.", "The zone's boundary is listed only where a wave doubles the cell. The softest mode there has 54% of its kinetic energy on F and 22% on C.", "A mode at Γ or on the zone's boundary is too soft, beside the calculation's noise, to be sure of its frequency or that it's real, so the displacements are unsettled and may be far off, and the sums at 50 to 200 K are less sure than the rest."]}, "run_times": {"this_property": ["r²SCAN+rVV10 single point (42 atoms, 32 k-points): 22 s on 4 vCPUs (AMD EPYC).", "r²SCAN+rVV10 single point, 165 runs: from 7 s (42 atoms, 32 k-points) to 24 s (84 atoms, 16 k-points) on 16 vCPUs, summing to 42 min.", "r²SCAN DFPT permittivity and Born charges with their ground state (42 atoms, 36 k-points, further k-points of its own for the field's response): 14 s on 16 vCPUs (AMD EPYC).", "phonopy, phonon spectrum and thermal properties from given force constants (42 atoms): 13 s on 4 vCPUs (AMD EPYC).", "phonopy, phonon density of states from given force constants (42 atoms): 5 s on 4 vCPUs (AMD EPYC).", "phonopy, phonon dispersion from given force constants (42 atoms): 2 s on 4 vCPUs (AMD EPYC).", "Together these used 11 vCPU-hours."]}}